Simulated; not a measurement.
{"formula": "SrHfO3", "space_group": "P4mm", "property": "spin–orbit splittings at the band edges", "method": {"name": "r²SCAN with spin–orbit coupling", "program": "dft", "known_error": "In our tests on 11 semiconductors with no atom heavier than tellurium, r²SCAN's split-off energies were typically 5% under the measured ones (in Carrier and Wei, arXiv:cond-mat/0403409), while its gaps are usually too narrow, and its spin splittings have had only one test against measurement (Sakano et al., arXiv:1205.3005)."}, "notes": ["The bands, and so the gap, were made self-consistent with spin–orbit coupling, with no atom moved.", "The remaining notes are on the crystal's structure and ground state.", "The gap in r²SCAN is typically 20 to 30% too narrow, by our tests."], "caution": "The crystal's structure or ground state is in some doubt; see the notes after the results.", "structure": {"cell": {"a": 4.118, "c": 4.12}, "sites": [["Sr", "1a", 0, 0, 0], ["Hf", "1b", 0.5, 0.5, 0.4885], ["O", "1b", 0.5, 0.5, 0.9847], ["O", "2c", 0.5, 0, 0.4786]], "relaxed_in": "r²SCAN", "starting_structure": "a calculated one from the Materials Project"}, "values": {"r²SCAN_gap_without_the_coupling_eV": 4.37, "r²SCAN_gap_with_the_coupling_eV": 4.29, "valence_top_at": "A", "conduction_bottom_at": "Γ", "valence_spin_splitting_meV": 0, "valence_spin_splitting_coefficient_α_eV_Å": "under 0.05", "conduction_split_off_energy_eV": 0.27, "conduction_spin_splitting_meV": 0, "conduction_spin_splitting_coefficient_α_eV_Å": 0.1}, "measured": ["Measured on SrHfO3 (cubic perovskite, Pm-3m): band gap 6.1 eV."], "ground_state": {"method": "r²SCAN", "program": "dft", "energy_above_hull_meV_per_atom": 39, "magnetic_order": "none"}, "notes_on_the_results": {"notes": ["Without the coupling, the valence edge at A has three levels within 7.4 meV. With it, the second pair of levels there lies 4.2 meV lower than the first, and the third 21 meV lower. The closest fit to one threefold level has a split-off energy of 18 meV. That doesn't count as a value, since unrelated levels can fit so small an energy by chance.", "Without the coupling, the conduction edge at Γ has three levels within 23 meV. With it, the second pair of levels there lies 15 meV higher than the first, and the third 273 meV higher. That fits one threefold level which the crystal field has split, with a split-off energy of 265 meV, though the levels' orbitals weren't examined.", "Spins at the valence edge: the band's two branches lie within 1 meV of each other. Near A they have no splitting that is linear in k, or one with a coefficient under 0.05 eV Å.", "Spins at the conduction edge: the band's two branches lie within 1 meV of each other. Near Γ they part by 2αk, with a linear coefficient α of 0.10 eV Å across [0 0 1] and next to nothing along it. The spins circle round the point at right angles to k, in Rashba's pattern. Their component along any one axis makes up at most 50% of their squared length, with each direction of k weighted by its splitting squared. Rashba's pattern makes up 100% of the spins' squared length, with the same weights.", "The remaining notes are on the crystal's structure and ground state.", "The crystal lies 39 meV per atom above another structure of this formula, one from the Materials Project in space group Pnma."]}, "run_times": {"this_property": ["r²SCAN+SOC single point with band energies (5 atoms, 128 k-points, with a search for the band edges over many further k-points): 9 s on 16 vCPUs (AMD EPYC)."]}}